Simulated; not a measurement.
{"material": "amorphous Hf₇₁Al₂₉ oxynitride with 30% N", "nominal_atomic_percent": {"Al": 11.1, "Hf": 27.17, "N": 18.52, "O": 43.21}, "how_its_cells_were_made": "The learned potential PET-MAD-S 1.6 cooled 6 melts of about 102 atoms (starting temperature 4000 to 4500 K) at 88 to 98 K/ps, with its pressure corrected to DFT's, to 45% of their starting temperature, and then to 300 K in a few ps. VASP, in r²SCAN+rVV10 without spin, then relaxed each glass's atoms and volume at 0 K. Springs kept the hot anions from pairing. So fast a quench leaves more disorder than a real glass has, and the composition may really crystallise or unmix.", "cell": "Number 5 of 6. One cell's values scatter about the glass's.", "atoms_in_the_cell": {"Al": 11, "Hf": 28, "N": 19, "O": 44}, "structure": {"method": "A learned potential's quench, last relaxed in r²SCAN+rVV10 by our DFT code.", "cubic_cell_side_angstrom": 10.769, "positions_angstrom": {"Al": [[5.29, 2.27, 7.61], [1.1, 3.96, 2.63], [6.14, 8.73, 10.67], [5.92, 10.75, 5.6], [1.59, 6.57, 8.13], [0.57, 2.01, 4.69], [1.83, 1.18, 1.78], [1.78, 2.87, 7.07], [1.92, 10.64, 6.5], [3.86, 6.24, 0.21], [0.19, 9.28, 8.75]], "Hf": [[4.37, 8.85, 7.86], [6.18, 2.61, 10.43], [3.73, 5.52, 3.68], [9.11, 6.57, 3.22], [7.13, 9.22, 3.19], [1.86, 9.25, 0.75], [9.74, 1.76, 9.32], [0.87, 5.11, 5.53], [8.13, 4.06, 6.94], [6.24, 6.15, 1.82], [3.88, 8.69, 4.23], [4.11, 5.16, 7.47], [2.15, 3.83, 10.15], [2.84, 0.78, 9.53], [6.09, 7.02, 5.62], [9.74, 1.12, 2.36], [3.59, 2.4, 4.6], [6.62, 2.82, 3.77], [9.27, 7.45, 6.46], [7.46, 10.46, 8.76], [9.27, 10.65, 6.05], [0.88, 8.33, 4.04], [0.63, 6.38, 0.87], [9.45, 9.21, 0.78], [9.86, 5.68, 8.97], [8.76, 4.01, 1.25], [6.5, 5.72, 9.33], [4.72, 0.34, 1.94]], "N": [[5.28, 7.19, 3.59], [2.02, 4.96, 7.18], [0.72, 2.23, 2.87], [5.41, 1.58, 4.8], [10.59, 7.75, 2.29], [6.21, 3.93, 8.07], [1.78, 4.72, 1.16], [5.58, 6.98, 10.74], [1.34, 2.29, 8.79], [2.02, 1.52, 5.72], [7.65, 1.45, 9.87], [0.06, 7.54, 7.87], [2.19, 4.19, 4.17], [5.21, 8.92, 5.99], [8.53, 10.26, 2.26], [0.42, 10.63, 1.39], [5.58, 9.63, 9.2], [3.31, 10.65, 0.6], [6.95, 4.48, 0.28]], "O": [[7.89, 7.7, 4.55], [0.34, 10.36, 7.24], [7.79, 3.16, 5.3], [1.74, 9.82, 9.5], [7.52, 10.4, 4.93], [0.13, 8.16, 10.46], [2.49, 9.01, 2.78], [9.88, 2.49, 0.51], [4.54, 5.68, 5.61], [3.83, 3.09, 6.86], [10.15, 8.97, 5.23], [3.86, 4.94, 9.69], [2.25, 9.36, 5.35], [9.25, 3.74, 8.75], [3.28, 10.6, 7.64], [2.32, 6.92, 4.4], [5.73, 1.98, 1.53], [5.54, 6.72, 7.73], [3.2, 1.23, 3.0], [3.16, 7.22, 8.15], [9.78, 10.43, 9.59], [10.3, 4.91, 2.64], [8.14, 6.55, 8.72], [10.44, 6.62, 4.8], [6.15, 0.74, 7.24], [5.89, 9.5, 1.46], [9.99, 0.91, 4.48], [9.6, 5.62, 0.24], [7.65, 5.88, 6.19], [2.52, 7.3, 0.49], [0.18, 3.27, 5.9], [7.8, 7.58, 1.92], [1.06, 5.62, 9.58], [4.32, 5.48, 1.74], [9.87, 5.36, 6.91], [4.57, 1.97, 9.26], [4.96, 3.92, 3.75], [2.39, 2.17, 0.41], [7.84, 9.02, 10.32], [8.23, 2.5, 2.53], [8.37, 9.16, 7.26], [7.68, 5.08, 2.85], [8.89, 1.23, 7.5], [5.2, 10.09, 3.7]]}}, "density": {"method": "The volume that VASP's r²SCAN+rVV10 gave after the learned potential's quench.", "known_error": "It was 4% from the measured density (root mean square) in 45 oxide glasses and dense films.", "g_per_cm3": 8.33}, "thermal_conductivity": {"method": "Calculated by the harmonic theory of Allen and Feldman, in r²SCAN+rVV10 without spin, by our plane-wave PAW DFT code. That relaxed the cell's atoms again at its volume, to 0.003 eV/Å, and found its force constants by perturbation theory, at 500 eV and Γ. They were interpolated to 4×4×4 wavevectors, with the long-ranged forces of the Born charges. A mode's diffusivity sums its couplings to the others by the heat flux, and we gave that sum's delta function a Gaussian's standard deviation of 1.2 meV, which is four spacings of the lower half of the modes. The modes have Bose–Einstein statistics, and the structure is frozen at every temperature. Anharmonicity, the long free paths of sound waves, any electrons' heat and a film's interfaces are left out.", "known_error": "It usually reads low, and it failed its check on films. For about 55 bulk oxide glasses at room temperature, it gave a median 0.8 of the measured value, and 0.65 to 1.1 for eight in ten. About a quarter of those were measured as diffusivities, which we multiplied by our own heat capacities. For 19 oxide and nitride films the median was 0.8 too, but that range was 0.5 to 1.6, and it predicted the changes between one laboratory's films no better than assuming none. In–Zn and In–Ga–Zn oxides read 0.45 to 0.75, and no oxide of Hf or Zr could be checked. Other temperatures are nearly unchecked, and the cold values can be much lower still, as Si₃N₄'s was at 100 K.", "at_300_k_w_per_m_k": 0.795, "along_x_y_and_z_at_300_k_w_per_m_k": [0.82, 0.797, 0.766], "by_temperature_w_per_m_k": {"100 K": 0.376, "150 K": 0.525, "200 K": 0.642, "250 K": 0.73, "300 K": 0.795, "400 K": 0.878, "500 K": 0.926, "600 K": 0.955}}, "dielectric_response": {"method": "Perturbation theory in r²SCAN+rVV10 by our DFT code, on a shifted 2×2×2 mesh, with the ions' part from the harmonic modes at Γ. One soft mode can dominate that part in a cell.", "known_error": "These weren't themselves checked against measurements. In 356 oxide cells both constants were a median 2% above those of a method in VASP, whose static constant erred by about 25% against measured oxides. That one was 1.6 to 1.8 times too high for five of nine films with much La or Zr, and only 0.4 to 0.6 of the four highest measured constants, those of Nb₂O₅, SrTa₂O₆, LaLuO₃ and a bismuth borate.", "electronic_dielectric_constant": 4.82, "static_dielectric_constant": 21.1, "mean_born_charges_e": {"Al": 2.91, "Hf": 4.82, "N": -2.98, "O": -2.51}}, "run_times": ["r²SCAN+rVV10 relaxation, perturbation theory with a field and Allen–Feldman sums in our DFT code (102 atoms): 763 s on 16 vCPUs (AMD EPYC)."]}